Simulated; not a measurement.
{"formula": "RbBe2MoF8", "space_group": "R-3", "property": "magnetic ground state among collinear orders", "method": {"name": "r²SCAN+U (U = 2.7 eV on Mo)", "program": "dft", "known_error": "On oxides and halides with a U in our tests, it told rightly whether a magnet has a net moment or is an antiferromagnet in 158 of 184, missed measured ordered moments by 0.3 μB on average, and gave an order to 10 of 11 that really have none. Its competing phases and elements may have used any of our builds. Put on one zero, their energies agreed within 0.13 meV per atom in nine of ten, but about one magnetic run in fifty ended in another state."}, "notes": ["The moments are spins alone, and a site's is that within a sphere whose radius is about 0.4 of its atom's shortest bond. That holds only a third to three quarters of a 4d or 5d ion's spin.", "The gap in r²SCAN+U may be too narrow, but a U on Mo or W can also open a gap in a crystal that is really a metal."], "caution": "Some of these results are doubtful; see the notes after them.", "structure": {"cell": {"a": 4.874, "c": 24.562}, "sites": [["Rb", "3a", 0, 0, 0], ["Be", "6c", 0, 0, 0.2411], ["Mo", "3b", 0, 0, 0.5], ["F", "6c", 0, 0, 0.3013], ["F", "18f", 0.0169, 0.308, 0.2172]], "relaxed_in": "r²SCAN+U (U = 2.7 eV on Mo)", "starting_structure": "a calculated one from the Alexandria database"}, "values": {"magnetic_order": "ferromagnetic", "kind_of_order_is_decided_in_this_method": false, "net_moment_μB_per_formula_unit": 3.0, "magnetisation_T": 0.21, "site_moments_μB": {"Mo": 1.78}}, "ground_state": {"method": "r²SCAN+U", "program": "dft", "energy_above_hull_meV_per_atom": 5}, "notes_on_the_results": {"notes": ["The lowest orders that were compared lie within 1 meV per magnetic atom of each other, so in this method the crystal would order only below about 10 K, if at all, unless other pairs of spins couple more strongly.", "The magnetic order is undecided, since the lowest states are too close to rank with confidence. One of them has opposed spins and no net moment, and the values are for another.", "This is the lowest state found from five collinear starts. With the full k-points, and relaxed only where that promised a gain, the best other state, in which the share of Mo–Mo pairs that are opposed is 2/3 at 4.87 Å and 2/3 at 8.66 Å, lies within 0.1 meV per Mo of it."]}}